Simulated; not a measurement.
{"formula": "Na5UO5", "space_group": "C2/m", "property": "orbital make-up of the electronic states", "method": {"name": "r²SCAN+U (U = 1 eV on uranium), with Löwdin's projections of the states", "program": "dft", "known_error": "We haven't tested it with a U on an f shell, and without a U another choice of orbitals often changes a share by 10 to 60% of itself, and typically moves a centre by 0.1 eV, or by 0.3 for an early metal's d and 0.7 for a metal's p."}, "notes": ["The DFT code projects the states on free atoms' orbitals, made orthogonal by Löwdin's method, and our own script averages over energy, so counts and shares are approximate.", "A shell's centre is the mean energy of the middle 80% of its filled states, over all its element's atoms, and its marks are the means around their 10% and 90% points. Its count includes its share of the bonds, so a formally empty shell has one too.", "What a shell has below the lowest energy that is counted, as in the 2s bands of N, O and F, is left out, so its count can be short.", "Energies are from the valence-band top, and states are counted down to −12 eV. A shell may have gaps between its marks, so its centre is a mean and needn't be a level. Weight in a distant band can pull a mark far out, and the centre too.", "The U lowers the filled states of the shell that it acts on and raises the empty ones, so these figures depend on its size.", "In reality the 5f states of U are much changed by spin–orbit coupling and by correlation, which are left out, so their figures are only a rough guide.", "The shares of the highest filled and the lowest empty state are means over any states that are degenerate with them. Those within 0.3 eV can differ, since a flatter band nearby can outweigh that state.", "The d shell of U is wide enough to take in part of the neighbours' states, so its weight in the filled states can be too high.", "The remaining notes are on the crystal's structure and ground state.", "The ground state's moments on uranium are the spins alone, without the orbital moments that spin–orbit coupling brings. The real moments on uranium, and their order, may be quite different, or they may vanish.", "In our tests on UO₂, CeO₂ and CeF₃, the gap in r²SCAN+U was about 1 to 3 eV too narrow (against the measured gaps in Chen and Kaltsoyannis, J. Phys. Chem. C 126, 11426, 2022; Lukens et al., Chemical Science, 2023; and Itoh et al., Journal of Luminescence, 2009).", "With spin–orbit coupling a gap in r²SCAN+U is usually too narrow, so it needn't be nearer the real one than the gap without.", "r²SCAN+U can choose the wrong magnetic order, or give one to a crystal that really has none."], "caution": "Some of these results are doubtful; see the notes after them.", "structure": {"cell": {"a": 10.987, "b": 4.58, "c": 6.575, "beta": 108.68}, "sites": [["Na", "2a", 0, 0, 0], ["Na", "4i", 0.298, 0, 0.167], ["Na", "4i", 0.3189, 0, 0.6436], ["U", "2c", 0, 0, 0.5], ["O", "2d", 0, 0.5, 0.5], ["O", "4i", 0.1386, 0, 0.3371], ["O", "4i", 0.1499, 0, 0.8045]], "relaxed_in": "r²SCAN+U (U = 1 eV on uranium)", "starting_structure": "a calculated one from the Alexandria database"}, "values": {"filled_shells": {"U 6d": {"electrons_per_atom": 1.7, "centre_eV": -3.76, "lower_mark_eV": -4.2, "upper_mark_eV": -2.9}, "U 5f": {"electrons_per_atom": 2.6, "centre_eV": -1.47, "lower_mark_eV": -3.1, "upper_mark_eV": 0.0}, "O 2p": {"electrons_per_atom": 5.0, "centre_eV": -2.67, "lower_mark_eV": -3.9, "upper_mark_eV": -1.6}}, "shares_within_0.3_eV_of_the_valence_band_top_percent": {"U 5f": 100}, "shares_within_0.3_eV_of_the_conduction_band_bottom_percent": {"O 2p": 4, "U 5f": 4, "the rest": 91}, "shares_of_the_highest_filled_state_percent": {"U 5f": 100}, "shares_of_the_lowest_empty_state_percent": {"O 2p": 4, "the rest": 96}}, "ground_state": {"method": "r²SCAN+U", "program": "dft", "energy_above_hull_meV_per_atom": 0, "magnetic_order": "antiferromagnetic"}, "notes_on_the_results": {"notes": ["The rest of the states lies in shells that aren't named, such as most elements' outer s, or in no orbital, as between the atoms. At the conduction-band bottom it is so large that the named shells are a poor description. Most metals' empty p shells aren't projected on, so their neighbours' counts and shares take in part of that weight.", "The remaining notes are on the crystal's structure and ground state.", "The electrons with a U may settle in several states, and this is the lowest that a search found in this cell."]}, "run_times": {"this_property": ["r²SCAN+U single point with density of states (22 atoms, 80 k-points, 720-point k-mesh for the density of states, spin-polarised): 6.7 min on 16 vCPUs (AMD EPYC)."]}}